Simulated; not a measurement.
{"formula": "Rb4Ce3YS8", "space_group": "R-3m", "property": "band gap", "method": {"name": "HSE06, without phonons or spin–orbit coupling", "program": "dft", "known_error": "We have no test on such magnets, and in our tests on 44 magnetic insulators of 3d metals HSE06 missed the measured gap by 0.7 eV on average."}, "notes": ["Whether the gap is direct is left open, since the calculated cell is nearly 4 copies of a smaller one, whose bands it folds together.", "The remaining notes are on the crystal's structure and ground state.", "r²SCAN leaves the 4f electron of trivalent Ce at the Fermi level, which can make an insulator a metal. A partly filled 4f shell has several states in r²SCAN, and a calculation can end in one that is up to 0.1 eV per atom above the lowest.", "r²SCAN+rVV10 can choose the wrong magnetic order, or give one to a crystal that really has none."], "caution": "The crystal's structure or ground state is in some doubt; see the notes after the results.", "structure": {"cell": {"a": 8.39, "c": 22.817}, "sites": [["Rb", "3a", 0, 0, 0], ["Rb", "9e", 0.5, 0, 0], ["Ce", "9d", 0.5, 0, 0.5], ["Y", "3b", 0, 0, 0.5], ["S", "6c", 0, 0, 0.2333], ["S", "18h", 0.1621, 0.8379, 0.5657]], "relaxed_in": "r²SCAN+rVV10", "starting_structure": "a calculated one from the Alexandria database"}, "values": {"band_gap_eV": 2.95, "gap_type": null, "least_direct_gap_eV": null}, "ground_state": {"method": "r²SCAN+rVV10", "program": "dft", "energy_above_hull_meV_per_atom": 5, "band_gap_eV": 0.78, "magnetic_order": "ferrimagnetic", "kind_of_order_is_decided_in_this_method": false}, "notes_on_the_results": {"notes": ["The remaining notes are on the crystal's structure and ground state.", "The magnetic order is undecided, since the lowest states are too close to rank with confidence.", "The magnetic order is in doubt, since the runs that ranked the orders may have filled the orbitals differently."]}, "run_times": {"this_property": ["HSE06 single point with band energies (16 atoms, 16 k-points, bands at 3 k-points, spin-polarised): 4.2 min on 16 vCPUs (AMD EPYC)."]}}